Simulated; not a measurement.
{"formula": "BaBiBS4", "space_group": "C2/m", "property": "point defect", "of": {"defect": "Sn on Bi's site"}, "method": {"name": "r²SCAN supercell at one k-point, searched from several starting structures in PBEsol, corrected for its size, and set against HSE06's band edges", "program": "VASP 6.6.1, with our DFT code for the band edges and the permittivity, and pydefect 0.10.1 for the correction", "known_error": "Twenty donors' levels were 0.15 eV from measured ones on average, but the seven deeper than 0.1 eV were 0.4 off and the worst 1.4; formation energies were 0.5 eV off for Schottky and Frenkel pairs, nearly all in halides, and a like calculation of neutral oxygen vacancies was 0.8 eV off."}, "notes": ["Only the nearest neighbours are listed, so longer bonds may be left out. In such a compound of Bi, HSE06's gap may be too wide as well as too narrow, and the levels' depths err with it. The edges' error also passes into the formation energies of charged states, and of those with a shallow or localised carrier.", "The remaining notes are on the crystal's structure and ground state.", "Without spin–orbit coupling, the gap in r²SCAN of a compound of Pb, Bi or Po can be far wider than the real one, as it is in PbTe and Bi₂Te₃.", "With spin–orbit coupling a gap in r²SCAN is usually too narrow, so it needn't be nearer the real one than the gap without."], "caution": "Some of these results are doubtful; see the notes after them.", "values": {"host_band_gap_eV": 2.79, "stable_charges": [1, -1], "further_charges_may_be_stable": true, "transition_levels": [{"charges": "+1/-1", "above_valence_band_eV": 1.17, "below_conduction_band_eV": 1.61}], "formation_energy_with_fermi_level_at_valence_band_top_eV": {"+1": -0.81, "-1": 1.54}, "formation_energy_with_fermi_level_in_mid_gap_eV": 0.14, "growth_for_these_energies": {"favours_the_defect": "most", "chemical_potentials_from_elements_at_0_K_eV": {"Sn": -0.44, "Bi": -0.35}, "in_equilibrium_with": ["solid BaB₂S₄ from the Materials Project", "solid SnS from the Materials Project", "solid Ba₆Sn₇S₂₀ from the Materials Project", "solid Ba₃Sn₂S₇ from the Materials Project"]}}, "structure": {"cell": {"a": 15.173, "b": 6.269, "c": 7.676, "beta": 101.29}, "sites": [["Ba", "4i", 0.1805, 0, 0.1905], ["Bi", "4i", 0.4515, 0, 0.2419], ["B", "4i", 0.1041, 0, 0.656], ["S", "4i", 0.0348, 0, 0.82], ["S", "4i", 0.3397, 0, 0.9546], ["S", "8j", 0.1395, 0.2477, 0.5708]], "relaxed_in": "r²SCAN", "starting_structure": "a measured one from the Crystallography Open Database"}, "ground_state": {"method": "r²SCAN", "program": "our DFT code", "energy_above_hull_meV_per_atom": 0, "magnetic_order": "none"}, "notes_on_the_results": {"notes": ["Charges from +1 to −1 were calculated, in a supercell of 56 atoms whose images lie 9.9 Å apart. There, at one mean-value k-point, away from Γ, VASP relaxed ten defect structures with PBEsol, and then, with r²SCAN, the best at each charge that the defect held. A relaxation stops, often at its first step in the second functional, once it is predicted to gain under 4 meV more in the first or 8 meV in the second, and that gain is counted. One that runs out of steps may have up to 50 meV left. The size correction (after Kumagai and Oba) uses a static permittivity taken as 8 to over 200 by axis. In our DFT code's perturbation theory with r²SCAN a polar vibration is too near zero in frequency to fix the permittivity, and that vibration is taken as real and very soft.", "Aligned by the mean electrostatic potential, HSE06's valence-band top lies 0.34 eV below r²SCAN's, and its conduction-band bottom 0.11 eV above r²SCAN's, whose gap is 2.34 eV with the supercell's settings. These values leave out spin–orbit coupling, which narrows the ground state's gap by 0.31 eV. Unless it is said below, a deep level stays put while those edges move, so its depth changes by that edge's shift.", "The level (+1/−1) takes more than one electron at once, but there the charge 0 lies 0.05 eV higher with its hole self-trapped (and its self-interaction taken out), so near that a negative U isn't shown.", "At a charge of −1, it has 3 S at 2.51 to 2.69 Å, where Bi had 3 S at 2.51 to 2.69 Å. At a charge of +1, it has 5 S at 2.39 to 2.68 Å, where Bi had 3 S at 2.51 to 2.69 Å, and lies 0.5 Å off the site, and one S atom has moved 1.2 Å towards the defect's site.", "The following capture's numbers are only for information, and aren't settled, since one of its two states is never stable. At a charge of 0 the defect can capture an electron from the conduction-band bottom, which frees 1.66 eV. The atoms then move, by 8.0 amu^½ Å in mass-weighted distance, and give 0.81 eV to phonons, so the emission peaks at 0.85 eV. Of that relaxation, 0.31 eV is the correction for the cell's size, mostly for the ions' polarisation beyond it. The motion and its forces are only those within the cell. By the forces that set off that motion, the phonons' mean energy is 30 meV, and so the Huang–Rhys factor is 27. That makes the band 0.37 eV wide at half its height in the cold, and 0.51 eV at 300 K. The two states' parabolas cross 0.22 eV up, which is the classical barrier to capture without light. Any error in HSE06's gap passes into these energies. This capture is at the level (0/−1), 1.12 eV above the valence-band top and 1.66 eV below the conduction-band bottom. That isn't among the levels above, since the state at a charge of 0 misses being stable by 0.05 eV where it comes nearest. In that state the hole traps itself. 41% of its orbital is on one Sn, with 41% in all on three S nearby. The Sn's 3 bonds to S, of 2.51 to 2.69 Å, shorten by between 0.03 and 0.11 Å. The Sn moves 0.35 Å relative to those neighbours.", "With the Fermi level at the valence-band top, the formation energy is 0.41 eV at a charge of 0. By these runs that charge is never stable.", "With the Fermi level less than 0.81 eV above the valence-band top, or less than 1.25 eV below the conduction-band bottom, its energy is below zero, so it would form until it had pushed the Fermi level back."]}, "run_times": {"this_property": ["Our DFT code, r²SCAN single point (14 atoms, 30 k-points): 9 s on 4 vCPUs (AMD EPYC).", "Our DFT code, HSE06 single point with band energies (14 atoms, 30 k-points, bands at 5 k-points): 3.0 min on 16 vCPUs (AMD EPYC).", "Our DFT code, r²SCAN single point with band energies (14 atoms, 64 k-points, bands at 4 k-points): 15 s on 4 vCPUs (AMD EPYC).", "Our DFT code, r²SCAN DFPT Γ-point phonons, permittivity and Born charges with their ground state (14 atoms, 48 k-points, further k-points of its own for the field's response): 59 s on 16 vCPUs (AMD EPYC).", "Our DFT code, r²SCAN DFPT Γ-point phonons with their ground state (14 atoms, 192 k-points): 82 s on 16 vCPUs (AMD EPYC).", "pydefect, finite-size charge corrections, 18 runs: 3 to 8 s each on 4 vCPUs (AMD EPYC), summing to 92 s.", "Its runs, timed or not, include those on the perfect crystal, and any on an element, but not those behind its hull of competing phases."]}}